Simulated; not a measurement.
{"formula": "SrCa3Sn2", "space_group": "Pmc2_1", "property": "Seebeck coefficient against doping and temperature", "of": {"carriers": "electrons"}, "method": {"name": "Boltzmann equation at a constant relaxation time, on HSE06's bands with spin–orbit coupling, as our own script fitted them to its levels and r²SCAN's", "program": "The DFT code and BoltzTraP2 26.3.1", "known_error": "In our tests on 16 doped crystals with gaps under 1 eV in r²SCAN, it missed 66 measured coefficients by 20 μV/K in the median, and nine in ten by under 70. Our checks add no k-points between the lines that a note describes, so a value can occasionally be off by several times what they show, above all where many bands cross near an edge, as in a supercell."}, "notes": ["The undoped values hang on the gap, and the coefficient above all on the assumption that electrons and holes have the same relaxation time. At 300 K they hold only for a perfect crystal, since a real one's defects can outnumber so few carriers.", "Each mass is that of one parabolic band with as many electrons and the same conductivity or Seebeck coefficient. Those are of the electrons alone, and count the undoped crystal's own among them.", "The values without an axis are for grains of all orientations side by side.", "While one sign of carrier conducts, the coefficient depends on how the relaxation time changes with energy, and not on its length. The second set of values has scattering in proportion to the density of states, which in doped crystals missed measurements by more, nearly always falling short, and sometimes had the wrong sign.", "Doping only moves the Fermi level in the static crystal's bands, which is crude at 10²¹ per cm³. Phonon drag and polarons are left out, and whether the crystal can be so doped or so heated isn't calculated."], "structure": {"cell": {"a": 5.112, "b": 9.569, "c": 8.234}, "sites": [["Sr", "2a", 0, 0.0662, 0], ["Ca", "2a", 0, 0.3252, 0.3697], ["Ca", "2b", 0.5, 0.1828, 0.6722], ["Ca", "2b", 0.5, 0.4293, 0.0441], ["Sn", "2a", 0, 0.3606, 0.7614], ["Sn", "2b", 0.5, 0.144, 0.2793]], "relaxed_in": "r²SCAN", "starting_structure": "a calculated one from the Alexandria database"}, "values": {"net_doping_per_cm3": [1e+18, 1e+19, 1e+20, 1e+21], "seebeck_coefficient_microvolt_per_K": {"300 K": [-397, -220, -110, -42], "600 K": [-528, -360, -194, -80], "900 K": [-204, -399, -257, -112]}, "seebeck_coefficient_with_scattering_by_density_of_states_microvolt_per_K": {"300 K": [-302, -117, -20, -23], "600 K": [-406, -231, -76, -30], "900 K": [-124, -273, -135, -40]}, "seebeck_coefficient_by_axis_microvolt_per_K": {"a": {"300 K": [-383, -204, -93, -41], "600 K": [-525, -338, -177, -77], "900 K": [-416, -411, -243, -108]}, "b": {"300 K": [-440, -263, -130, -36], "600 K": [-568, -388, -207, -76], "900 K": [-351, -431, -265, -115]}, "c": {"300 K": [-417, -243, -135, -50], "600 K": [-488, -394, -222, -89], "900 K": [110, -337, -279, -116]}}, "conductivity_over_relaxation_time_1e18_per_ohm_m_s": {"300 K": [0.1, 0.96, 7.3, 41], "600 K": [0.075, 0.71, 6.2, 40], "900 K": [0.24, 0.61, 5.2, 38]}, "conductivity_over_relaxation_time_by_axis_1e18_per_ohm_m_s": {"a": {"300 K": [0.21, 1.9, 12, 60], "600 K": [0.13, 1.3, 10, 58], "900 K": [0.3, 0.96, 8.1, 55]}, "b": {"300 K": [0.05, 0.51, 5.5, 32], "600 K": [0.051, 0.49, 4.8, 32], "900 K": [0.16, 0.45, 4.1, 31]}, "c": {"300 K": [0.042, 0.41, 3.9, 32], "600 K": [0.042, 0.38, 3.7, 31], "900 K": [0.28, 0.41, 3.4, 29]}}, "undoped_seebeck_coefficient_microvolt_per_K": {"300 K": -199, "600 K": -119, "900 K": -120}, "undoped_seebeck_coefficient_with_scattering_by_density_of_states_microvolt_per_K": {"300 K": -486, "600 K": -140, "900 K": -59}, "undoped_seebeck_coefficient_by_axis_microvolt_per_K": {"a": {"300 K": -961, "600 K": -532, "900 K": -385}, "b": {"300 K": -435, "600 K": -335, "900 K": -291}, "c": {"300 K": 710, "600 K": 341, "900 K": 190}}, "undoped_conductivity_over_relaxation_time_1e18_per_ohm_m_s": {"300 K": 2.7e-05, "600 K": 0.02, "900 K": 0.23}, "undoped_conductivity_over_relaxation_time_by_axis_1e18_per_ohm_m_s": {"a": {"300 K": 3.6e-05, "600 K": 0.023, "900 K": 0.26}, "b": {"300 K": 1.1e-05, "600 K": 0.011, "900 K": 0.14}, "c": {"300 K": 3.3e-05, "600 K": 0.025, "900 K": 0.3}}, "undoped_carriers_of_each_sign_per_cm3": {"300 K": 160000000000000.0, "600 K": 1.5e+17, "900 K": 2.4e+18}, "fermi_level_above_the_conduction_band_bottom_eV": {"300 K": [-0.05, 0.02, 0.12, 0.31], "600 K": [-0.18, -0.06, 0.08, 0.3], "900 K": [-0.26, -0.17, 0.02, 0.28]}, "conductivity_mass_in_electron_masses": {"300 K": [0.28, 0.29, 0.38, 0.68], "600 K": [0.39, 0.4, 0.46, 0.7], "900 K": [0.5, 0.51, 0.54, 0.74]}, "seebeck_mass_in_electron_masses": {"300 K": [0.47, 0.53, 0.87, 1.4], "600 K": [0.79, 0.82, 0.98, 1.4], "900 K": [1.0, 1.0, 1.1, 1.4]}, "highest_power_factor_over_relaxation_time_1e10_W_per_m_K2_s": {"300 K": 9.4, "600 K": 28, "900 K": 49}, "doping_at_that_power_factor_per_cm3": {"300 K": 2e+20, "600 K": 4e+20, "900 K": 6e+20}, "seebeck_coefficient_at_that_power_factor_microvolt_per_K": {"300 K": -89, "600 K": -120, "900 K": -137}, "with_a_coefficient_of_at_least_100_microvolt_per_K": {"highest_power_factor_over_relaxation_time_1e10_W_per_m_K2_s": {"300 K": 9.2}, "doping_at_that_power_factor_per_cm3": {"300 K": 1e+20}, "seebeck_coefficient_at_that_power_factor_microvolt_per_K": {"300 K": -100}}, "gap_of_these_bands_eV": 0.57}, "ground_state": {"method": "r²SCAN", "program": "dft", "energy_above_hull_meV_per_atom": 6, "magnetic_order": "none"}, "notes_on_the_results": {"notes": ["The bands are r²SCAN's, corrected by a fit to HSE06's own levels at 36 k-points. Near the edges the fit misses a point that is left out of it by about 5 meV, on average.", "The bands have a gap of 0.57 eV, against a gap of 0.48 eV in r²SCAN with spin–orbit coupling. HSE06 was made self-consistent on a thin k-mesh, which can widen a narrow gap by about 0.05 eV.", "Within 0.3 eV of their bottom, the conduction bands have minima at Γ (one valley), at the zone-boundary point k = (0.5, 0.5, 0) (one valley, 0.06 eV higher), at a point near k = (0.4, 0, 0) (2 valleys, 0.12 eV higher) and at the zone-boundary point k = (0.5, 0.5, 0) (one valley, 0.15 eV higher). Here k is in the reciprocal axes of the conventional cell. Valleys with a barrier of under 15 meV between them count as one. Where two bands cross, the interpolation can make the crossing look like a valley.", "The sums count the calculated bands' states within 1.2 eV of the band edges, with BoltzTraP2's limit on the Fermi function's argument (fd._FD_XMAX) set to 60. For the second set, our script finds the mean squared velocity at each energy in bins of 0.005 meV, on up to eight randomly shifted k-meshes.", "BoltzTraP2 interpolated the bands from 749 k-points that symmetry leaves distinct, and misses further points near the edges by about 1 meV. The crystal's lattice planes lie up to 9.6 Å apart, so each k-point near a band edge was put on a line of 12 across the zone, at right angles to those planes. As a check, the sums were repeated with lines of half as many, and with a Fourier series that is smoother from one line to the next, each time with other random shifts. That changes the given tables of Seebeck coefficients and conductivities by 3% or less, with a coefficient's size taken as at least 86 μV/K and at most 500.", "The undoped crystal's own electrons and holes change the coefficient by 10 μV/K or more up to 10¹⁸ per cm³ at 600 K and up to 10¹⁹ at 900 K, and the second set's often at heavier doping and lower temperature too. Those values hang on the gap, and on giving electrons and holes the same relaxation time.", "The highest power factor is sought among the dopings of 10¹⁷ to 10²¹ per cm³ that give the coefficient the carriers' own sign, and leave the Fermi level within 0.5 eV of the gap. At 300 K its coefficient is under 100 μV/K in size, so the carriers' own conduction of heat would leave a poor thermoelectric.", "The remaining notes are on the crystal's structure and ground state.", "At its size, the gap in r²SCAN is typically 20 to 40% too narrow, by our tests, and can be under half the real one."]}, "run_times": {"this_property": ["r²SCAN+SOC single point with band energies, 8 runs (12 atoms, 54 k-points): from 28 s (bands at 6 k-points) to 91 s (bands at 92 k-points) on 16 vCPUs (AMD EPYC), summing to 6.3 min.", "Gaussian-process model of a hybrid's correction to the bands, 3 runs: 2 to 4 s each on 4 vCPUs (AMD EPYC), summing to 9 s.", "HSE06+SOC single point with band energies, 2 runs (12 atoms, 8 k-points, light settings): 4.2 min (bands at 12 k-points) and 4.2 min (bands at 18 k-points) on 16 vCPUs (AMD EPYC).", "r²SCAN+SOC single point with band energies, 5 runs (12 atoms, 54 k-points): from 2.3 min (bands at 100 k-points) to 6.9 min (bands at 99 k-points) on 16 vCPUs (Intel Xeon), summing to 22 min.", "BoltzTraP2, band interpolation and Boltzmann transport, 3 runs (12 atoms, 32 bands): from 48 s to 57 s (both of those: 749 irreducible k-points) on 4 vCPUs (AMD EPYC), summing to 2.6 min.", "BoltzTraP2, band interpolation and search for valleys (12 atoms, 32 bands, 257 irreducible k-points): 11 s on 4 vCPUs (AMD EPYC).", "Together these used 9.9 vCPU-hours."]}}